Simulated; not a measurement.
{"formula": "K3CrPu2Te6", "space_group": "C2/m", "property": "refractive index and optical absorption", "method": {"name": "r²SCAN+rVV10 by independent particles, moved to HSE06's gap, without excitons, local fields, phonons or spin–orbit coupling", "program": "dft", "known_error": "In our test on PbTe, whose gap spin–orbit coupling nearly closes, this method falsely made it a solar cell of 28% efficiency."}, "notes": ["Spin–orbit coupling, which is left out, splits a partly filled f shell, and may change the gap and this spectrum markedly.", "HSE06 can open a false gap in a magnetic chalcogenide, pnictide or intermetallic compound of V, Cr, Fe, Co or Ni that is really a metal, or make a real gap far too wide: in one of our tests three times the measured one.", "The onsets share the error of HSE06's gap. We have no test on such magnets, and in our tests on four magnetic dioxides of actinides HSE06 missed the measured gap by 0.3 eV on average.", "The remaining notes are on the crystal's structure and ground state.", "A partly filled 5f shell has several states in r²SCAN, and a calculation can end in one that is up to 0.1 eV per atom above the lowest, with another gap and another ranking of the magnetic orders.", "r²SCAN+rVV10 can choose the wrong magnetic order, or give one to a crystal that really has none."], "caution": "Some of these results are doubtful; see the notes after them.", "structure": {"cell": {"a": 7.636, "b": 13.443, "c": 8.425, "beta": 108.11}, "sites": [["K", "2a", 0, 0, 0], ["K", "4g", 0, 0.3241, 0], ["Cr", "2d", 0, 0.5, 0.5], ["Pu", "4h", 0, 0.1647, 0.5], ["Te", "4i", 0.2638, 0, 0.7072], ["Te", "8j", 0.2192, 0.3472, 0.7013]], "relaxed_in": "r²SCAN+rVV10", "starting_structure": "a calculated one from the Alexandria database"}, "values": {"refractive_index_at_long_wavelengths": 2.72, "electronic_permittivity": 7.37, "refractive_index_at_589_nm": 2.72, "refractive_index_at_589_nm_by_polarisation": {"at 7° from c": 2.57, "nearly perpendicular to the bc plane": 2.72, "along b": 2.93}, "birefringence_at_long_wavelengths": 0.467, "birefringence_at_589_nm": 0.362, "abbe_number": null, "onset_of_direct_absorption_at_1_per_μm_eV": 1.06, "onset_above_band_gap_eV": 0.18, "onset_of_direct_absorption_at_10_per_μm_eV": 1.61, "direct_absorption_at_589_nm_per_μm": 14, "efficiency_of_an_ideal_solar_cell_0.5_μm_thick_by_direct_absorption_percent": 22.4}, "ground_state": {"method": "r²SCAN+rVV10", "program": "dft", "energy_above_hull_meV_per_atom": 41, "magnetic_order": "ferromagnetic", "kind_of_order_is_decided_in_this_method": false}, "notes_on_the_results": {"notes": ["Spin–orbit coupling takes much of r²SCAN+rVV10's gap, so this spectrum, which lacks it, may be far from the real one.", "Every transition is moved up by 0.83 eV, which makes the least direct gap 1.02 eV, as in HSE06. The band gap in HSE06 is 0.87 eV, and without phonons nothing is absorbed between the two.", "The transition across r²SCAN+rVV10's least direct gap, at Γ, is weak: its Kane energy 2|p|²/m is 0.07 eV, as a mean over polarisations. The first transition at that point whose mean Kane energy is 1 eV or more lies 1.59 eV higher.", "Some polarisation reaches 1 per μm at 1.02 eV, and at 1.63 eV all of them do, a spread of 0.61 eV. The first polarisation lies nearly perpendicular to the bc plane and the last perpendicular to the ab plane, 80° apart. In between, the strongest absorption falls back to 1.8 per μm, at 1.38 eV.", "Up to 8 eV, the mean ε₂, smoothed by 0.1 eV, has peaks of 4.2 at 1.7 eV, 6.4 at 4.1 eV and 7.2 at 6.6 eV.", "Light of 589 nm lies above the direct gap, so the index there is the real part of a complex one, which we haven't tested and which can change fast with the wavelength. The mean index doesn't rise from 656 nm to 486, where it is 2.75 and 2.73, so it has no Abbe number.", "Sunlight (AM1.5G) offers 52.1 mA/cm² above the band gap of 0.87 eV, of which a film 500 nm thick on a mirror, with no reflection at its front, absorbs 41.8 by direct transitions. With only the radiative loss of a perfect absorber with that gap, a film's efficiency would be 22.4%. That is as uncertain as the absorption near the edge.", "The shift exceeds the gap that it corrects, so the strength of the absorption near the edge is uncertain. Where that absorption is strong, the index is uncertain too, even at long wavelengths. In a magnet one shift for all transitions is crude, and those within an ion's own shell, which colour many such crystals, are missing. With Pu, spin–orbit coupling could lower the edge by anything from almost nothing to about 1.2 eV, and no value from this spectrum is corrected for that. If p, d or f levels of Pu and Te form a band edge, spin–orbit coupling mixes them, which can brighten a weak or forbidden transition, though not one that parity forbids, and can shrink the spread between polarisations. r²SCAN+rVV10 misplaces the f levels of Pu, so the transitions from or to them are unreliable.", "The remaining notes are on the crystal's structure and ground state.", "The ground state's moments on plutonium are the spins alone, without the orbital moments that spin–orbit coupling brings. The real moments on plutonium, and their order, may be quite different, or they may vanish.", "The magnetic order is undecided, since the states that were compared may fill their orbitals differently.", "The gap depends on the magnetic order: on the k-points of the final runs in r²SCAN+rVV10, an order with opposed spins at +11.3 meV per Cr or Pu atom has a gap about 0.3 eV wider than the given order's.", "Calculated moments can open a gap as narrow as this crystal's in one that is really a metal, as r²SCAN's do in TaSe₂, though a real gap may also be wider."]}, "run_times": {"this_property": ["HSE06 single point with band energies, 2 runs (12 atoms, 3×3×3 k-mesh, bands at 7 k-points, spin-polarised): 15 to 27 min each on 16 vCPUs (Intel Xeon).", "PBEsol+U single point, 6 runs (12 atoms, 8 k-points, spin-polarised): 26 to 47 s each on 4 vCPUs (Intel Xeon), summing to 3.2 min.", "PBEsol+U search for the lowest filling of the orbitals (12 atoms, 8 k-points, spin-polarised, light settings): 8.6 min on 4 vCPUs (Intel Xeon).", "r²SCAN+rVV10 single point with independent-particle optics, 2 runs (12 atoms, 100 k-points, spin-polarised): 2.4 min (1 k-point for the optics, 46 empty bands) and 27 min (100 empty bands, k·p interpolation between the k-points) on 16 vCPUs (Intel Xeon).", "Together these used 20 vCPU-hours."]}}